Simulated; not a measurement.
{"formula": "TaCu4Zn5", "space_group": "P4/mmm", "property": "orbital make-up of the electronic states", "method": {"name": "r²SCAN, with Löwdin's projections of the states", "program": "our DFT code", "known_error": "In our tests on 61 crystals, our DFT code and VASP agreed within 0.05 eV on a centre and 1 point on a share nine times in ten, but another choice of orbitals often changes a share by 10 to 60% of itself, and typically moves a centre by 0.1 eV, or by 0.3 for an early metal's d and 0.7 for a metal's p."}, "notes": ["Our DFT code projects the states on free atoms' orbitals, made orthogonal by Löwdin's method, and our own script averages over energy, so counts and shares are approximate.", "A shell's centre is the mean energy of the middle 80% of its filled states, over all its element's atoms, and its marks are the means around their 10% and 90% points. Its count includes its share of the bonds, so a formally empty shell has one too.", "In our tests against measurement (in arXiv:1505.05245 and arXiv:2007.11150), r²SCAN put the d states of Zn and Cd 1.6 to 3.2 eV too high.", "Energies are from the Fermi level, and states are counted down to −12 eV, or −17 for Ta 5d and Zn 3d. A shell may have gaps between its marks, so its centre is a mean and needn't be a level. Weight in a distant band can pull a mark far out, and the centre too.", "Densities of states are of both spins, and are converged to about 5%, except beside narrow peaks and in dips. Those at the Fermi level are averaged over about 0.1 eV, so beside a steep edge they take in its tail.", "These states are calculated without spin–orbit coupling, which would split Ta 5d."], "caution": "Some of these results are doubtful; see the notes after them.", "structure": {"cell": {"a": 2.851, "c": 16.102}, "sites": [["Ta", "1a", 0, 0, 0], ["Cu", "2g", 0, 0, 0.2152], ["Cu", "2g", 0, 0, 0.4057], ["Zn", "1d", 0.5, 0.5, 0.5], ["Zn", "2h", 0.5, 0.5, 0.1209], ["Zn", "2h", 0.5, 0.5, 0.31]], "relaxed_in": "r²SCAN", "starting_structure": "a calculated one from the Alexandria database"}, "values": {"filled_shells": {"Ta 5d": {"electrons_per_atom": 4.5, "centre_eV": -2.16, "lower_mark_eV": -5.6, "upper_mark_eV": -0.5}, "Cu 3d": {"electrons_per_atom": 9.8, "centre_eV": -3.38, "lower_mark_eV": -4.6, "upper_mark_eV": -2.6}, "Zn 3d": {"electrons_per_atom": 10.0, "centre_eV": -7.66, "lower_mark_eV": -8.1, "upper_mark_eV": -7.0}}, "states_at_the_fermi_level_per_eV_per_atom": 0.26, "mean_states_per_eV_per_atom_in_ranges_from_the_fermi_level": {"−1.5 to 0 eV": 0.38, "−0.3 to 0 eV": 0.28, "0 to 0.3 eV": 0.25, "0 to 1.5 eV": 0.22}, "shares_at_the_fermi_level_percent": {"Ta 5d": 26, "Cu 3d": 10, "Zn 3d": 2, "the rest": 62}, "states_at_the_fermi_level_per_eV_per_atom_of_its_element": {"Ta 5d": 0.69, "Cu 3d": 0.067, "Zn 3d": 0.009}}, "ground_state": {"method": "r²SCAN", "program": "our DFT code", "energy_above_hull_meV_per_atom": 23, "magnetic_order": "none"}, "notes_on_the_results": {"notes": ["Within 1.5 eV of the Fermi level the density of states, per eV and atom and averaged over about 0.1 eV, is highest (0.47) at −1.25 eV. Within 1.5 eV of the Fermi level it is lowest (0.15) at +1.20 eV.", "The rest of the states lies in shells that aren't named, such as most elements' outer s, or in no orbital, as between the atoms. At the Fermi level it is so large that the named shells are a poor description. Most metals' empty p shells aren't projected on, so their neighbours' counts and shares take in part of that weight."]}, "run_times": {"this_property": ["Our DFT code, r²SCAN single point with density of states (10 atoms, 432 k-points, 2,116-point k-mesh for the density of states): 20 s on 16 vCPUs (AMD EPYC)."]}}